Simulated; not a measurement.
{"material": "amorphous AlGaO₃ on monolayer WS₂", "family": "amorphous insulators on monolayer channels", "design": {"channel": "WS2", "host": "Al", "guest": "Ga", "share": 0.5, "nitrogen": 0}, "what": "one periodic stack of amorphous AlGaO₃ and monolayer WS₂, with two interfaces", "formula": "Al27Ga27W12H8O85S24", "method": "A stack is periodic, with one perfect trigonal prismatic sheet of 12 formula units between the two faces of a film of the insulator. The film was melted and quenched alone by the learned potential PET-MAD, with every mass set to 25 u, and four hydrogens on each face, which extra anions balance (two H₂O in an oxide). Restraints kept it within 21 Å, the anions apart, and each hydrogen on an anion near its face. That potential, with D3's dispersion, laid the sheet on the film and set the stack's height. Then r²SCAN+rVV10 relaxed its atoms for up to about eight steps at Γ, and r²SCAN at one other k-point lined up the sheet and the film's middle by the potentials at their atoms. The insulator's edges are medians over 6 cells of the glass alone, which PET-MAD quenched and r²SCAN relaxed. They are from PBE0 with 1/ε∞ of exact exchange, in one snapshot of PET-MAD's zero-point and 300 K vibrations. The sheet is cut from the 2H crystal, as r²SCAN+rVV10 relaxes that. Its edges are the free sheet's in HSE06, each moved as spin–orbit coupling moves r²SCAN's. The code is our DFT code, but for the crystal, the spin–orbit shifts and the glass's ε∞, which are VASP's.", "check_against_measurements": {"summary": "This method failed its check, against 20 barriers for holes by photoemission on MoS₂ and WS₂ of one or more layers. A change of insulator was 1.31 eV off (root mean square), where 0.5 was allowed and predicting no change gives 1.28. The values were 1.0 eV off, and the worst, one each of TiO₂ and ZnO, 2.5 eV. Three changes of channel on silica were 0.95 eV off, against 0.57. Six conduction edges by internal photoemission were from 0.4 eV too low to 1.4 eV too high. These figures are from before hydrogen was tethered to the anions in the melt. The channel's gap, which the barrier for electrons subtracts, is unchecked, as are the density, the permittivity and the bonds.", "properties": {}}, "caveats": ["The barriers rest on the dipoles of the film's faces, which the potential and the assumed amount of hydrogen set, and the standard errors leave that out. The potential feels no long-range field, and nothing keeps a film unpolarised. So a stack's barriers are for the film's middle, between faces whose own can differ by 2 eV. An insulator that is grown on a sheet may meet it quite differently, and its screening of the sheet's gap isn't included.", "A stack has a gap if r²SCAN gives it over 0.3 eV at its one k-point. The others are averaged in, and the mean is unsound if they are the majority.", "By our own rule, a cell is partly crystallised if its cations' strongest Bragg peak is over half a perfect crystal's. Glassy ones have 0.15 to 0.4 of it, and some lie between.", "The hybrid's gaps of these glasses can miss those of real films by about 2 eV either way. Silica's is 9.9 eV against a measured 8.9 (Afanas'ev and Stesmans, 2000).", "The quick quench leaves defects in some films, such as molecules of water, or silicon with under four anions."], "against_photoemission": "This very pair wasn't compared. In the check's Al₂O₃ on monolayer WS₂, the barrier for holes is 0.32 eV above one group's measured value. This design may miss by another amount.", "this_stack": {"electron_barrier_ev": 0.225, "hole_barrier_ev": 3.512, "r2scan_gap_at_one_k_point_ev": 1.974}, "mean_of_all_stacks": {"electron_barrier_ev": 0.627, "hole_barrier_ev": 3.11, "percent_with_a_gap": 100.0}, "partly_crystallised": false, "strongest_bragg_peak_of_the_cations": 0.209, "closest_pair_across_without_hydrogen": {"atoms": "S–O", "angstrom": 2.9}, "hydrogens_on_no_anion": 0, "oxygens_with_two_or_more_hydrogens": 0, "quench_ps": 13.8, "structure_from_learned_potential": {"lattice_angstrom": [[10.97, 0.0, 0.0], [-5.485, 9.5, 0.0], [0.0, 0.0, 25.922]], "sites_fractional": [["W", 0.1917, 0.6414, 0.0614], ["S", 0.8569, 0.3085, 0.0005], ["S", 0.8571, 0.3078, 0.121], ["W", 0.3574, 0.9746, 0.0601], ["S", 0.0255, 0.6402, 0.0018], ["S", 0.0242, 0.6421, 0.1213], ["W", 0.1899, 0.1404, 0.0599], ["S", 0.857, 0.8081, 0.0009], ["S", 0.8585, 0.8097, 0.1213], ["W", 0.3576, 0.4742, 0.0604], ["S", 0.0233, 0.1409, 0.9999], ["S", 0.0248, 0.1419, 0.1204], ["W", 0.5237, 0.808, 0.0613], ["S", 0.191, 0.475, 0.0007], ["S", 0.1909, 0.474, 0.1208], ["W", 0.5241, 0.3075, 0.0602], ["S", 0.1896, 0.9731, 0.9996], ["S", 0.1906, 0.9743, 0.1198], ["W", 0.6915, 0.6419, 0.0613], ["S", 0.3573, 0.3078, 0.9998], ["S", 0.3566, 0.3065, 0.1198], ["W", 0.8569, 0.9752, 0.0608], ["S", 0.5256, 0.6416, 0.0013], ["S", 0.5232, 0.6405, 0.1212], ["W", 0.69, 0.1409, 0.0607], ["S", 0.3571, 0.8069, 0.0006], ["S", 0.3575, 0.8091, 0.1213], ["W", 0.8573, 0.4742, 0.0611], ["S", 0.5243, 0.1412, 0.9999], ["S", 0.5231, 0.1411, 0.1207], ["W", 0.024, 0.8078, 0.0605], ["S", 0.6921, 0.4763, 0.0006], ["S", 0.6902, 0.4744, 0.1211], ["W", 0.0233, 0.3072, 0.0605], ["S", 0.6894, 0.9737, 0.0005], ["S", 0.6901, 0.9748, 0.1214], ["Al", 0.0838, 0.9815, 0.6517], ["Ga", 0.5226, 0.8637, 0.6895], ["Al", 0.4948, 0.2201, 0.3365], ["O", 0.7868, 0.3622, 0.4129], ["Al", 0.1425, 0.8489, 0.5744], ["Ga", 0.6157, 0.8064, 0.2795], ["Ga", 0.281, 0.3847, 0.5361], ["Ga", 0.8873, 0.3544, 0.3512], ["O", 0.9618, 0.9833, 0.4766], ["O", 0.7369, 0.6785, 0.5808], ["O", 0.4254, 0.1325, 0.8748], ["O", 0.3789, 0.1339, 0.3868], ["Ga", 0.4947, 0.4555, 0.321], ["Al", 0.3751, 0.7296, 0.5871], ["Ga", 0.5039, 0.3098, 0.8494], ["O", 0.2605, 0.5585, 0.3012], ["O", 0.8923, 0.0906, 0.7346], ["O", 0.4562, 0.219, 0.6928], ["O", 0.285, 0.9952, 0.5422], ["Ga", 0.9947, 0.0348, 0.5427], ["O", 0.8665, 0.6691, 0.3669], ["Al", 0.2398, 0.8342, 0.4276], ["O", 0.7528, 0.4456, 0.6313], ["O", 0.121, 0.5542, 0.8813], ["O", 0.8072, 0.0472, 0.832], ["O", 0.1355, 0.6634, 0.4574], ["O", 0.7513, 0.4461, 0.7419], ["O", 0.9493, 0.5985, 0.8114], ["O", 0.951, 0.7103, 0.9078], ["O", 0.3806, 0.3813, 0.8717], ["O", 0.1223, 0.7449, 0.3075], ["Al", 0.9355, 0.7103, 0.7653], ["Al", 0.0844, 0.6228, 0.5224], ["O", 0.3668, 0.2793, 0.5169], ["O", 0.984, 0.6914, 0.5446], ["Al", 0.3066, 0.2355, 0.6808], ["O", 0.894, 0.8825, 0.671], ["O", 0.627, 0.0404, 0.4107], ["O", 0.1189, 0.2009, 0.4018], ["Ga", 0.8739, 0.4845, 0.6873], ["Ga", 0.6172, 0.5104, 0.7366], ["O", 0.4611, 0.8901, 0.8325], ["O", 0.0234, 0.6593, 0.7108], ["O", 0.3072, 0.4037, 0.2288], ["O", 0.0863, 0.2364, 0.5449], ["Ga", 0.6718, 0.9974, 0.5935], ["Al", 0.1494, 0.0614, 0.7756], ["O", 0.1337, 0.2132, 0.8009], ["O", 0.3536, 0.5513, 0.5808], ["O", 0.1248, 0.9023, 0.416], ["O", 0.8151, 0.9165, 0.2741], ["O", 0.3425, 0.7189, 0.6556], ["Al", 0.4511, 0.0163, 0.5208], ["Ga", 0.1349, 0.493, 0.4491], ["O", 0.5725, 0.19, 0.4851], ["O", 0.8588, 0.3153, 0.6702], ["O", 0.8864, 0.9539, 0.3837], ["O", 0.4721, 0.3958, 0.7816], ["O", 0.1774, 0.1113, 0.2111], ["Ga", 0.2171, 0.7718, 0.6856], ["Al", 0.9479, 0.1798, 0.7966], ["O", 0.6152, 0.4076, 0.3494], ["O", 0.4991, 0.903, 0.5593], ["O", 0.8942, 0.4719, 0.3048], ["Al", 0.2379, 0.6945, 0.3225], ["O", 0.5982, 0.5684, 0.6697], ["O", 0.8199, 0.6687, 0.4603], ["Ga", 0.4109, 0.5054, 0.645], ["O", 0.2191, 0.8001, 0.8533], ["O", 0.3227, 0.7835, 0.379], ["O", 0.0976, 0.2535, 0.2958], ["O", 0.4062, 0.6663, 0.9011], ["O", 0.3023, 0.3893, 0.6948], ["O", 0.7653, 0.6907, 0.7551], ["O", 0.8732, 0.7141, 0.2585], ["O", 0.8501, 0.1659, 0.3441], ["O", 0.5616, 0.4557, 0.4442], ["Ga", 0.9258, 0.8197, 0.4158], ["Al", 0.8159, 0.4117, 0.802], ["O", 0.8971, 0.3105, 0.7828], ["Ga", 0.7355, 0.5111, 0.4045], ["O", 0.4526, 0.3808, 0.6056], ["O", 0.7753, 0.1922, 0.569], ["Al", 0.9478, 0.0932, 0.4305], ["O", 0.6912, 0.3836, 0.8477], ["Ga", 0.9536, 0.0611, 0.3199], ["Ga", 0.1813, 0.3675, 0.3514], ["Al", 0.3164, 0.6901, 0.8494], ["O", 0.1203, 0.0457, 0.3146], ["Al", 0.3553, 0.9753, 0.842], ["O", 0.676, 0.4568, 0.5371], ["O", 0.0279, 0.9235, 0.584], ["Al", 0.219, 0.2033, 0.2682], ["O", 0.5227, 0.1628, 0.5833], ["Al", 0.662, 0.0609, 0.3432], ["O", 0.5811, 0.8786, 0.3373], ["O", 0.5956, 0.1534, 0.3146], ["Al", 0.8079, 0.6354, 0.5261], ["O", 0.3805, 0.8976, 0.7206], ["Ga", 0.6915, 0.2512, 0.6206], ["Ga", 0.933, 0.2603, 0.5307], ["O", 0.3931, 0.2717, 0.2946], ["O", 0.0743, 0.433, 0.3844], ["Ga", 0.7829, 0.1741, 0.7187], ["Ga", 0.6347, 0.9753, 0.8031], ["Al", 0.9406, 0.6486, 0.3068], ["Ga", 0.8219, 0.8868, 0.738], ["Ga", 0.3642, 0.1792, 0.579], ["O", 0.2179, 0.723, 0.5656], ["O", 0.2205, 0.1494, 0.6217], ["Ga", 0.197, 0.0798, 0.3807], ["O", 0.8215, 0.9721, 0.5767], ["Al", 0.5427, 0.3379, 0.4946], ["O", 0.3011, 0.0411, 0.7865], ["O", 0.3018, 0.5668, 0.8021], ["Al", 0.3806, 0.58, 0.252], ["Ga", 0.3117, 0.4089, 0.8045], ["Ga", 0.4454, 0.0867, 0.7358], ["O", 0.0287, 0.4461, 0.5125], ["O", 0.6213, 0.1177, 0.7614], ["O", 0.6056, 0.8138, 0.6329], ["O", 0.5269, 0.7267, 0.4355], ["O", 0.1665, 0.8718, 0.6432], ["O", 0.8663, 0.1832, 0.4644], ["O", 0.4733, 0.7563, 0.2325], ["O", 0.3694, 0.4525, 0.3706], ["Ga", 0.4526, 0.5419, 0.4325], ["Al", 0.6379, 0.499, 0.6061], ["Al", 0.4951, 0.8547, 0.411], ["Al", 0.0491, 0.666, 0.8688], ["O", 0.5455, 0.6066, 0.2815], ["O", 0.6327, 0.8624, 0.7448], ["O", 0.2834, 0.4722, 0.4731], ["O", 0.6454, 0.0628, 0.6596], ["Al", 0.7086, 0.1961, 0.4459], ["O", 0.9959, 0.8934, 0.7769], ["O", 0.1608, 0.085, 0.7095], ["O", 0.3963, 0.9054, 0.464], ["Al", 0.7722, 0.8238, 0.619], ["H", 0.8482, 0.8458, 0.2667], ["H", 0.1382, 0.012, 0.2164], ["H", 0.7945, 0.6453, 0.2389], ["H", 0.3514, 0.3885, 0.199], ["H", 0.4188, 0.4715, 0.8894], ["H", 0.1302, 0.5201, 0.9145], ["H", 0.8507, 0.6559, 0.9031], ["H", 0.4929, 0.7473, 0.9112]]}, "structure_after_r2scan": {"lattice_angstrom": [[10.97, 0.0, 0.0], [-5.485, 9.5, 0.0], [0.0, 0.0, 25.922]], "sites_fractional": [["W", 0.1732, 0.6091, 0.0639], ["S", 0.8389, 0.2752, 0.0032], ["S", 0.8398, 0.2749, 0.1245], ["W", 0.3397, 0.9426, 0.0636], ["S", 0.0063, 0.6076, 0.0039], ["S", 0.0065, 0.609, 0.1246], ["W", 0.1723, 0.1083, 0.0633], ["S", 0.8385, 0.7754, 0.004], ["S", 0.8406, 0.7761, 0.1248], ["W", 0.3397, 0.4422, 0.0633], ["S", 0.0052, 0.1082, 0.0029], ["S", 0.0069, 0.1095, 0.1241], ["W", 0.506, 0.7758, 0.0641], ["S", 0.1729, 0.4425, 0.0029], ["S", 0.1727, 0.4422, 0.1239], ["W", 0.5071, 0.2757, 0.0634], ["S", 0.1726, 0.9415, 0.0027], ["S", 0.1726, 0.9416, 0.1234], ["W", 0.6732, 0.6088, 0.0646], ["S", 0.34, 0.2754, 0.0027], ["S", 0.3401, 0.275, 0.123], ["W", 0.8394, 0.9426, 0.0641], ["S", 0.5079, 0.6092, 0.0038], ["S", 0.5051, 0.6085, 0.1247], ["W", 0.6726, 0.1087, 0.0639], ["S", 0.3396, 0.7763, 0.0034], ["S", 0.3394, 0.7761, 0.1245], ["W", 0.8397, 0.4417, 0.0641], ["S", 0.5067, 0.1088, 0.003], ["S", 0.506, 0.1092, 0.1244], ["W", 0.0062, 0.775, 0.0635], ["S", 0.674, 0.4434, 0.0033], ["S", 0.6729, 0.4413, 0.1247], ["W", 0.0059, 0.2751, 0.0635], ["S", 0.6727, 0.942, 0.0034], ["S", 0.6727, 0.9423, 0.1247], ["Al", 0.0878, 0.9913, 0.6504], ["Ga", 0.5299, 0.8832, 0.6881], ["Al", 0.5021, 0.2233, 0.3362], ["O", 0.7898, 0.3637, 0.4141], ["Al", 0.1436, 0.8554, 0.5729], ["Ga", 0.6089, 0.8006, 0.2859], ["Ga", 0.3041, 0.3954, 0.5403], ["Ga", 0.901, 0.3602, 0.3547], ["O", 0.9724, 0.9898, 0.4763], ["O", 0.7394, 0.6917, 0.578], ["O", 0.4265, 0.1437, 0.873], ["O", 0.3895, 0.1433, 0.3879], ["Ga", 0.4991, 0.4554, 0.3177], ["Al", 0.3765, 0.7454, 0.5859], ["Ga", 0.5039, 0.3213, 0.8487], ["O", 0.2419, 0.5375, 0.3052], ["O", 0.8954, 0.1062, 0.7324], ["O", 0.4591, 0.2414, 0.6941], ["O", 0.2917, 0.9998, 0.5414], ["Ga", 0.0046, 0.0479, 0.5415], ["O", 0.8848, 0.6719, 0.3656], ["Al", 0.243, 0.828, 0.4204], ["O", 0.7566, 0.4666, 0.6298], ["O", 0.1249, 0.5669, 0.8793], ["O", 0.8116, 0.0608, 0.8298], ["O", 0.1424, 0.6631, 0.4542], ["O", 0.7525, 0.4589, 0.7407], ["O", 0.9476, 0.612, 0.8113], ["O", 0.9732, 0.7376, 0.9085], ["O", 0.3797, 0.3908, 0.8705], ["O", 0.1396, 0.7424, 0.2975], ["Al", 0.9349, 0.724, 0.7649], ["Al", 0.0877, 0.6314, 0.5192], ["O", 0.3713, 0.2746, 0.514], ["O", 0.9863, 0.7003, 0.5411], ["Al", 0.3051, 0.2477, 0.6807], ["O", 0.8982, 0.8968, 0.6689], ["O", 0.6332, 0.0444, 0.4132], ["O", 0.1271, 0.2022, 0.4022], ["Ga", 0.8759, 0.5035, 0.6861], ["Ga", 0.6163, 0.5197, 0.7345], ["O", 0.4659, 0.9037, 0.8314], ["O", 0.0261, 0.6759, 0.7108], ["O", 0.3027, 0.3964, 0.2299], ["O", 0.0997, 0.2481, 0.5462], ["Ga", 0.6782, 0.0141, 0.5925], ["Al", 0.1502, 0.0738, 0.7748], ["O", 0.1358, 0.2264, 0.7988], ["O", 0.3518, 0.5716, 0.5808], ["O", 0.1328, 0.9031, 0.4144], ["O", 0.8078, 0.9088, 0.2759], ["O", 0.3489, 0.7383, 0.6547], ["Al", 0.4481, 0.012, 0.5143], ["Ga", 0.1496, 0.4952, 0.4516], ["O", 0.577, 0.1891, 0.4867], ["O", 0.8611, 0.3337, 0.6695], ["O", 0.8905, 0.9547, 0.3843], ["O", 0.4726, 0.41, 0.7804], ["O", 0.1769, 0.0997, 0.2135], ["Ga", 0.222, 0.7875, 0.6862], ["Al", 0.9516, 0.1945, 0.7946], ["O", 0.624, 0.4138, 0.346], ["O", 0.5044, 0.9169, 0.5577], ["O", 0.9038, 0.4707, 0.3064], ["Al", 0.2791, 0.7189, 0.308], ["O", 0.5922, 0.5713, 0.6671], ["O", 0.8212, 0.6737, 0.4576], ["Ga", 0.4082, 0.524, 0.6437], ["O", 0.2231, 0.81, 0.849], ["O", 0.3348, 0.7902, 0.372], ["O", 0.0979, 0.2451, 0.2964], ["O", 0.4101, 0.6711, 0.8972], ["O", 0.2978, 0.4006, 0.6914], ["O", 0.7657, 0.7028, 0.7513], ["O", 0.8714, 0.7095, 0.2622], ["O", 0.8584, 0.1697, 0.3475], ["O", 0.5684, 0.4547, 0.4418], ["Ga", 0.9347, 0.8222, 0.4136], ["Al", 0.8172, 0.425, 0.8009], ["O", 0.8991, 0.3246, 0.7815], ["Ga", 0.744, 0.5146, 0.4017], ["O", 0.4445, 0.4088, 0.5956], ["O", 0.7839, 0.2094, 0.5687], ["Al", 0.9556, 0.0979, 0.4303], ["O", 0.6902, 0.3944, 0.8457], ["Ga", 0.9572, 0.0572, 0.3208], ["Ga", 0.1844, 0.372, 0.3497], ["Al", 0.3206, 0.7026, 0.8474], ["O", 0.1244, 0.0409, 0.317], ["Al", 0.3582, 0.9867, 0.8399], ["O", 0.6761, 0.466, 0.5355], ["O", 0.0326, 0.9333, 0.583], ["Al", 0.2192, 0.1937, 0.2699], ["O", 0.5312, 0.1855, 0.5876], ["Al", 0.6725, 0.0686, 0.3461], ["O", 0.5977, 0.8863, 0.3425], ["O", 0.598, 0.1503, 0.3153], ["Al", 0.809, 0.6445, 0.5238], ["O", 0.3866, 0.9178, 0.7188], ["Ga", 0.7022, 0.2727, 0.6194], ["Ga", 0.945, 0.2699, 0.5321], ["O", 0.397, 0.2699, 0.2939], ["O", 0.0748, 0.4194, 0.3904], ["Ga", 0.7868, 0.1909, 0.7177], ["Ga", 0.6386, 0.9897, 0.8021], ["Al", 0.9588, 0.6501, 0.3049], ["Ga", 0.824, 0.901, 0.7358], ["Ga", 0.366, 0.1788, 0.5764], ["O", 0.2192, 0.7347, 0.5632], ["O", 0.2301, 0.1593, 0.621], ["Ga", 0.2065, 0.0862, 0.3827], ["O", 0.829, 0.989, 0.5743], ["Al", 0.5475, 0.3385, 0.493], ["O", 0.3021, 0.0537, 0.785], ["O", 0.3038, 0.5797, 0.7991], ["Al", 0.3624, 0.5653, 0.2562], ["Ga", 0.3139, 0.4227, 0.8038], ["Ga", 0.4503, 0.1058, 0.735], ["O", 0.0379, 0.4548, 0.5133], ["O", 0.6244, 0.1329, 0.7603], ["O", 0.6154, 0.8322, 0.6321], ["O", 0.5272, 0.7239, 0.4333], ["O", 0.169, 0.8809, 0.6418], ["O", 0.8739, 0.1864, 0.4666], ["O", 0.4227, 0.7531, 0.2578], ["O", 0.3762, 0.4529, 0.3684], ["Ga", 0.458, 0.5392, 0.4311], ["Al", 0.6348, 0.5118, 0.603], ["Al", 0.5008, 0.8561, 0.4087], ["Al", 0.0543, 0.6791, 0.8675], ["O", 0.5379, 0.6068, 0.2773], ["O", 0.6362, 0.8771, 0.7436], ["O", 0.2969, 0.4737, 0.4753], ["O", 0.6521, 0.0776, 0.659], ["Al", 0.7175, 0.1997, 0.4482], ["O", 0.9951, 0.9069, 0.7763], ["O", 0.1609, 0.0955, 0.7083], ["O", 0.3956, 0.9005, 0.4597], ["Al", 0.7788, 0.8394, 0.6159], ["H", 0.8409, 0.8382, 0.2678], ["H", 0.1463, 0.0021, 0.2196], ["H", 0.8671, 0.6868, 0.2262], ["H", 0.3528, 0.3856, 0.201], ["H", 0.4122, 0.4778, 0.8902], ["H", 0.1288, 0.526, 0.9116], ["H", 0.873, 0.697, 0.907], ["H", 0.4895, 0.7493, 0.9134]]}, "definitions": "The barrier for holes is the channel's valence edge less the insulator's, and that for electrons is the insulator's conduction edge less the channel's. By our own rule, the glass's valence edge passes over one filled level for every 20 anions, which in oxides usually puts it 0.2 to 0.7 eV under the highest, and with nitrogen can put it further. Its conduction edge passes over up to as many empty levels that are spread over fewer than ten atoms.", "run_times": ["r²SCAN and HSE06 on the channel in our DFT code, 2 runs (3 to 12 atoms): 22 to 28 s each on 16 vCPUs (AMD EPYC, Intel Xeon).", "melt, quench and vibrations of the glass with PET-MAD, 6 runs (125 atoms): 2,563 to 3,198 s each on 4 vCPUs (AMD EPYC).", "r²SCAN relaxation of the glass in our DFT code, 6 runs (125 atoms): 83 to 258 s each on 16 vCPUs (AMD EPYC).", "levels of the glass in our DFT code, once with HSE06 and twice with dielectric-dependent PBE0, 6 runs (125 atoms): 264 to 330 s each on 16 vCPUs (AMD EPYC).", "melt and quench of the film with PET-MAD, 16 runs (147 atoms): 2,239 to 4,071 s each on 4 vCPUs (AMD EPYC).", "relaxation of the sheet on the film with PET-MAD and D3, 16 runs (183 atoms): 421 to 1,337 s each on 4 vCPUs (AMD EPYC).", "r²SCAN+rVV10 relaxation of the stack in our DFT code, 16 runs (183 atoms): 69 to 133 s each on 16 vCPUs (AMD EPYC, Intel Xeon)."]}